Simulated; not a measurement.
{"formula": "V3Si2", "space_group": "P4/mbm", "property": "magnetocrystalline anisotropy and orbital moments", "method": {"name": "r²SCAN with spin–orbit coupling, in the projected form, by second variation, summed by tetrahedra, without the spins' canting", "program": "dft", "known_error": "On 20 ferromagnetic metals in our tests, given their measured structures and orders, it had the measured easy direction for 16 and the anisotropy constant within a factor of two for 10, but another order can reverse its sign. r²SCAN has no unique form for spins that can tilt. On 60 random magnets with small cells, in the DFT code but with smearing, older PAW data and coarser k-meshes, the spin–orbit part in its multicollinear form, which we trust less, differed from the projected form's by a median of 21%, and had the other sign for 6."}, "notes": ["The anisotropy is for 0 K, and includes the dipolar energy. We haven't tested the orbital moments against measurements.", "An element's sites are numbered as they come in the structure.", "The remaining notes are on the crystal's structure and ground state.", "r²SCAN can give a metal moments that are too large, or that the real one lacks, and can choose the wrong order."], "values": {"anisotropy_constant_MJ_per_m3": -0.16, "anisotropy_energy_meV_per_magnetic_atom": -0.065, "easy_plane_at_right_angles_to": "c", "direction_is_clear_of_the_k_point_error": true, "spin_magnetisation_T": 0.14, "orbital_moments_μB": {"spins along c": {"V1": -0.01}, "spins along a": {"V1": -0.012}}}, "structure": {"cell": {"a": 6.346, "c": 3.239}, "sites": [["V", "2a", 0, 0, 0], ["V", "4h", 0.17, 0.67, 0.5], ["Si", "4g", 0.3695, 0.8695, 0]], "relaxed_in": "r²SCAN", "starting_structure": "a calculated one from the Open Quantum Materials Database"}, "ground_state": {"method": "r²SCAN", "program": "dft", "energy_above_hull_meV_per_atom": 66, "magnetic_order": "ferromagnetic"}, "notes_on_the_results": {"notes": ["Spin–orbit coupling is added to the collinear state by second variation. In r²SCAN the spin moments within atomic spheres are V1 1.01, V2 −0.17 μB.", "The spins lie in the plane at right angles to c. Along c they cost 0.065 meV per magnetic atom more, so K = −0.159 MJ/m³, to within about 0.007 from the k-points and how they are summed.", "In meV per magnetic atom, the energy along a less that along c is made of −0.063 from spin–orbit coupling in second variation with smearing, −0.005 from removing the smearing and +0.003 from the dipolar fields between the atoms (without a sample's shape). Half the change in each element's spin–orbit energy is V −0.063, Si −0.001. That splits what two elements cause together equally between them, and would add up to the first part if second order were exact.", "Orbital moments are means over a site's atoms, projected on orthogonalised (Löwdin) atomic orbitals, in second variation, and positive where parallel to the atom's spin.", "The anisotropy field 2|K|/M would be 2.77 T, but no field, magnetic hardness or energy product is given as a value where μ₀M is under 0.2 T.", "The dipolar part is summed over the spin density of the run without spin–orbit coupling. It leaves out each atom's field on itself, taking an atom to be all the points that lie nearest to it. With touching spheres as the atoms, it would be +0.004 meV per magnetic atom, in place of +0.003.", "In its projected form, r²SCAN sees the spin density only along the direction that is being tested, so a tilt of the spins away from that direction has no exchange field. Symmetry lets the spins cant when they lie along some of these directions. The projected form leaves out the energy of that canting, which can exceed the whole anisotropy, and reverse its sign.", "The finest k-mesh has 2,592 points. The directions' energies are summed on it by tetrahedra, which have no smearing but converge more slowly with the k-mesh. The density, the spin and orbital moments and the elements' shares have a Gaussian smearing of 0.1 eV. The PAW data and the cutoff, of 429 eV, are the defaults of the DFT code."]}, "run_times": {"this_property": ["r²SCAN single point (10 atoms, 324 k-points, spin-polarised): 16 s on 4 vCPUs (Intel Xeon).", "NumPy and SciPy, dipolar sum over the spin density: 6 s on 4 vCPUs (Intel Xeon).", "r²SCAN single point with force-theorem magnetic anisotropy, continued from the converged state (10 atoms, 324 k-points, 2,592-point k-mesh for the non-self-consistent bands, spin-polarised): 2.1 min on 4 vCPUs (Intel Xeon).", "Together these used 10 vCPU-minutes."]}}